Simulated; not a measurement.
{"formula": "Rh5Zn4Al", "space_group": "P4/mmm", "property": "optical response and colour of a metal", "method": {"name": "r²SCAN", "program": "dft", "known_error": "In our tests on 21 metals, its reflectance near 633 nm missed the measured one by 4 percentage points in the median, but by 19 to 28 in copper, TiN and AuAl₂, and in an earlier test by 38 in VN."}, "notes": ["The spectrum is that of independent particles, without local fields or spin–orbit coupling. The free electrons' damping isn't calculated, but taken as 0.1 eV. The transitions between bands are smeared by 0.1 eV, and their lifetimes, which would smooth peaks and dips, are left out.", "A reflectance is a flat surface's at normal incidence, and the colour is that of its mirror reflection in daylight. They and ε are means over polarisations. The film is free-standing and has that mean ε, and the sunlight is AM1.5G. The sphere is far smaller than the wavelength, and a value for a range is a mean over photon energy.", "The lowest plasmon is taken as the first energy at which ε₁ rises through zero with an ε₂ under 2, or under 5 if that zero is sharp. The strongest peak of energy loss can lie far higher. Over 8 eV ε₁ often grazes zero, so the plasmon can be many eV wide, and another zero could have counted. Its energy hasn't been tested against measurement."], "structure": {"cell": {"a": 2.979, "c": 14.939}, "sites": [["Rh", "1a", 0, 0, 0], ["Rh", "2g", 0, 0, 0.2006], ["Rh", "2g", 0, 0, 0.4024], ["Zn", "2h", 0.5, 0.5, 0.1002], ["Zn", "2h", 0.5, 0.5, 0.2992], ["Al", "1d", 0.5, 0.5, 0.5]], "relaxed_in": "r²SCAN", "starting_structure": "a calculated one from the Alexandria database"}, "values": {"unscreened_plasma_energy_of_free_electrons_eV": 6.3, "least_unscreened_plasma_energy_over_polarisations_eV": 5.44, "polarisation_of_plasmon_and_onset": "across c", "lowest_plasmon_eV": 16.25, "interband_onset_eV": null, "reflectance_percent": {"450 nm": 50, "550 nm": 48, "633 nm": 47, "650 nm": 48}, "permittivity_at_633_nm": {"ε1": -0.7, "ε2": 13}, "interband_ε2": {"0.5 eV": 38, "0.75 eV": 18, "1 eV": 14, "1.25 eV": 12, "1.5 eV": 11, "2 eV": 13, "3 eV": 12, "5 eV": 4.4}, "plasmonic_quality_−ε1/ε2_at_633_nm": 0.05, "colour_CIELAB": {"L*": 75, "a*": 0, "b*": -1, "C*": 1}, "sunlight_absorbed_by_an_opaque_piece_percent": 37, "daylight_through_a_10_nm_film_percent": 31, "width_of_hyperbolic_range_eV": 0.0, "absorption_of_a_small_sphere_in_water_um2_per_um3": {"400 to 700 nm": 20, "700 to 1350 nm": 7.6}, "mean_interband_ε2_from_800_to_2500_nm": 16}, "ground_state": {"method": "r²SCAN", "program": "dft", "energy_above_hull_meV_per_atom": 1, "magnetic_order": "none"}, "notes_on_the_results": {"notes": ["The free electrons' plasma energy is 6.30 eV (6.7 across c and 5.4 along c). The plasmon is given for light polarised across c, where the crystal conducts best. That polarisation's ε₁ first rises through zero at 2.02 eV, but with an ε₂ of 13 that is too damped to count as a plasmon. The lowest zero that is sharp, or has little loss, is the plasmon at 16.25 eV.", "Up to 8 eV, the mean ε₂ of the transitions between bands has local peaks of 14 at 2.4 eV and 7.3 at 6.0 eV. For light polarised across c, the ε₂ of the transitions between bands is already over 1 at 0.3 eV, the lowest energy that is looked at, so no onset is given. A clear window, in which it stays under 1 just above the plasmon, is looked for only where the plasmon lies under 5 eV.", "Between 0.5 and 5 eV, a small sphere of it in water absorbs with its most prominent peak at 4.44 eV, where its cross-section for each volume is 70 μm² per μm³ and ε is −0.73 + 5.2i. The sphere's plasmon needs ε₁ near −3.5 and a small ε₂.", "From 2.02 eV to 2.14 eV, ε₁ is negative for one polarisation and positive for another. But to count as hyperbolic it has to be larger in size than ε₂ in both, and no such range is 0.05 eV wide. Within that stretch it comes nearest at 2.08 eV, where ε is 0.15 + 14i across c and −0.58 + 13i along c."]}, "run_times": {"this_property": ["r²SCAN single point with independent-particle optics (10 atoms, 400 k-points, 137 bands, k·p interpolation between the k-points): 2.0 min on 4 vCPUs (AMD EPYC)."]}}